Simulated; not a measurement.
{"formula": "CsKSiOS2", "space_group": "P-1", "property": "effective masses", "method": {"name": "r²SCAN+rVV10 without spin–orbit coupling or phonons, as the bare bands' conductivity masses, averaged over each edge's carriers at 300 K", "program": "The DFT code and BoltzTraP2 26.3.1", "known_error": "In our tests against HSE06 with spin–orbit coupling, r²SCAN's mean masses were 8% off for the electrons of 12 semiconductors and 13% off for the holes of nine, which were mostly too light."}, "notes": ["A carrier's mass is the harmonic mean over directions.", "The distance to the next band is the least at one k-point, among the states within 0.1 eV of the edge.", "Values are capped at 50 mₑ. A heavier mass is only rough, and the interpolation's noise can make it far too light.", "Coordinates of k are in the reciprocal axes of the conventional cell.", "The remaining notes are on the crystal's structure and ground state.", "The gap in r²SCAN+rVV10 is typically 20 to 30% too narrow, by our tests."], "caution": "The crystal's structure or ground state is in some doubt; see the notes after the results.", "structure": {"cell": {"a": 7.028, "b": 6.656, "c": 7.289, "alpha": 78.65, "beta": 75.6, "gamma": 75.59}, "sites": [["Cs", "2i", 0.1088, 0.1972, 0.1744], ["K", "2i", 0.347, 0.5951, 0.3136], ["Si", "2i", 0.3722, 0.02, 0.6483], ["O", "2i", 0.398, 0.9181, 0.4441], ["S", "2i", 0.1451, 0.2863, 0.6682], ["S", "2i", 0.3742, 0.7899, 0.8842]], "relaxed_in": "r²SCAN+rVV10", "starting_structure": "a calculated one from the Open Quantum Materials Database"}, "values": {"electron_mass_mₑ": 0.47, "electron_masses_by_direction_mₑ": {"at 21° from [01−1]": 0.36, "at 13° from [10−1]": 0.51, "at 6° from [111]": 0.59}, "electron_density_of_states_mass_mₑ": 0.46, "effective_density_of_conduction_states_at_300_K_per_cm3": 7.8e+18, "conduction_bottom_at": "Γ", "distance_to_the_next_conduction_band_eV": 0.25, "hole_mass_mₑ": 2.4, "hole_masses_by_direction_mₑ": {"at 25° from [1−11]": 0.95, "at 7° from [10−1]": 5.9, "at 6° from [111]": "over 50"}, "hole_density_of_states_mass_mₑ": 6.0, "effective_density_of_valence_states_at_300_K_per_cm3": 3.7e+20, "valence_top_at": "zone-boundary point k = (0, 0.5, 0)", "distance_to_the_next_valence_band_eV": 0.1}, "ground_state": {"method": "r²SCAN+rVV10", "program": "dft", "energy_above_hull_meV_per_atom": 32, "magnetic_order": "none"}, "notes_on_the_results": {"notes": ["Holes, whose edge lies at the zone-boundary point k = (0, 0.5, 0): 0.95 mₑ at 25° from [1−11], 5.89 at 7° from [10−1] and 91 at 6° from [111], with a harmonic mean of 2.43. Their density-of-states mass, with all bands and valleys, is 5.96 mₑ. At the edge's own wavevector, the next band lies 0.35 eV lower. Among the states within 0.1 eV of the edge, that vertical distance falls to about 0.10 eV.", "The remaining notes are on the crystal's structure and ground state.", "The crystal's relaxation moved far from the starting structure."]}, "run_times": {"this_property": ["r²SCAN+rVV10 single point with band energies, 5 runs (12 atoms, 36 k-points): from 13 s (bands at 320 k-points) to 19 s (bands at 88 k-points) on 16 vCPUs (Intel Xeon), summing to 79 s.", "BoltzTraP2, band interpolation and Boltzmann transport (12 atoms, 6 bands, 620 irreducible k-points): 7 s on 4 vCPUs (AMD EPYC).", "Together these used 22 vCPU-minutes."]}}